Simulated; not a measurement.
{"formula": "Ba2MgSi2O7", "space_group": "C2/c", "property": "band gap", "method": {"name": "HSE06, without phonons or spin–orbit coupling, but for the values that name the coupling", "program": "dft"}, "notes": ["Coordinates of k are in the reciprocal axes of the conventional cell."], "structure": {"cell": {"a": 8.429, "b": 10.739, "c": 8.463, "beta": 110.77}, "sites": [["Ba", "8f", 0.2264, 0.0437, 0.4742], ["Mg", "4e", 0, 0.7417, 0.25], ["Si", "8f", 0.1145, 0.2835, 0.1367], ["O", "4e", 0, 0.3343, 0.25], ["O", "8f", 0.0291, 0.3523, 0.9551], ["O", "8f", 0.1105, 0.1337, 0.132], ["O", "8f", 0.1983, 0.1567, 0.7673]], "relaxed_in": "r²SCAN", "starting_structure": "a calculated one from the Materials Project"}, "values": {"band_gap_eV": 6.25, "gap_type": "indirect", "valence_top_at": "zone-boundary point k = (0, 1, 0)", "conduction_bottom_at": "Γ", "least_direct_gap_eV": 6.4, "least_direct_gap_at": "Γ", "band_gap_with_spin_orbit_eV": 6.25}, "measured": ["Measured on Ba2MgSi2O7 (phase not stated): band gap 7.44 eV (approximate, host of Eu-doped phosphor, photoluminescence excitation)."], "ground_state": {"method": "r²SCAN", "program": "dft", "energy_above_hull_meV_per_atom": 0, "band_gap_eV": 5.23, "magnetic_order": "none"}, "notes_on_the_results": {"notes": ["Spin–orbit coupling doesn't change the gap in r²SCAN on this structure, and so is taken not to change HSE06's."], "on_the_method": {"known_error": "In our tests on 19 crystals other than halides to which it gave over 6 eV, HSE06 missed the measured gap, mostly an edge of absorption, by 0.65 eV on average, and was usually too narrow."}}, "run_times": {"this_property": ["HSE06 single point with band energies (24 atoms, 18 k-points, bands at 1 k-point): 21 s on 16 vCPUs (AMD EPYC).", "r²SCAN+SOC single point with band energies (24 atoms, 30 k-points, with a search for the band edges over many further k-points): 26 s on 16 vCPUs (AMD EPYC).", "Together these used 13 vCPU-minutes.", "Of these, the runs added for a study of the band edges with spin–orbit coupling (methods run: r²SCAN+SOC) used 6.9 vCPU-minutes.", "A calculation may also rest on runs that weren't added for it."]}}